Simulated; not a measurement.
{"formula": "Eu2H2BrCl", "space_group": "P4mm", "property": "band gap", "method": {"name": "HSE06, without phonons or spin–orbit coupling", "program": "our DFT code", "known_error": "In our tests on three rock-salt chalcogenides of divalent europium, HSE06's gap was 1 to 1.5 eV narrower than the measured one, and we have no test on its other compounds."}, "notes": ["The least direct gap is taken within one spin.", "With divalent europium this gap depends on the code: VASP's is usually about 0.3 eV narrower than our DFT code's.", "HSE06's band edges were sought on its k-mesh, at points where the ground state's bands lie at or near their edges, and where its own levels pointed to a narrower gap. So a place that symmetry doesn't fix is usually taken from those bands, and is only rough.", "HSE06 with spin–orbit coupling isn't set up here for magnets.", "Coordinates of k are in the reciprocal axes of the conventional cell.", "The remaining notes are on the crystal's structure and ground state.", "r²SCAN can make the volume of a compound of divalent Eu 5% too small.", "r²SCAN puts europium's filled 4f states too high, so the real gap may be much wider than r²SCAN's.", "r²SCAN can choose the wrong magnetic order, or give one to a crystal that really has none."], "structure": {"cell": {"a": 4.062, "c": 7.192}, "sites": [["Eu", "1a", 0, 0, 0], ["Eu", "1b", 0.5, 0.5, 0.3803], ["H", "2c", 0.5, 0, 0.1949], ["Br", "1a", 0, 0, 0.5525], ["Cl", "1b", 0.5, 0.5, 0.8607]], "relaxed_in": "r²SCAN", "starting_structure": "a calculated one from the Open Quantum Materials Database"}, "values": {"band_gap_eV": 2.41, "gap_type": "indirect", "valence_top_at": "near k = (0.2, 0.2, 0.33)", "conduction_bottom_at": "Z", "least_direct_gap_eV": 2.47, "least_direct_gap_at": "Z", "band_gap_with_spin_orbit_eV": null}, "ground_state": {"method": "r²SCAN", "program": "our DFT code", "energy_above_hull_meV_per_atom": 6, "band_gap_eV": 0.6, "magnetic_order": "ferromagnetic"}, "notes_on_the_results": {"notes": ["Both edges belong to the majority spin."]}, "run_times": {"this_property": ["Our DFT code, HSE06 single point with band energies (6 atoms, 75 k-points, bands at 8 k-points, spin-polarised): 17 s on 16 vCPUs (AMD EPYC)."]}}